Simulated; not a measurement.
{"formula": "Sr2RhGa3", "space_group": "P6_3/mmc", "property": "plasma frequency and Fermi velocity", "method": {"name": "r²SCAN", "program": "The DFT code and BoltzTraP2 26.3.1", "known_error": "In our tests on 28 metals, its plasma frequencies missed the measured ones by 13% in the median and were mostly too high, most of all in the magnets Fe and FeSn, at 1.7 and 2.6 times the measured."}, "notes": ["BoltzTraP2 interpolated the bands from 95 irreducible k-points. The sums over the Fermi surface are at 300 K, without spin–orbit coupling. The plasma frequency is Drude's, unscreened. All electrons are taken to have one mean free path λ, which isn't calculated. Correlations that make electrons heavier are left out."], "structure": {"cell": {"a": 5.787, "c": 8.837}, "sites": [["Sr", "4f", "1/3", "2/3", 0.0505], ["Rh", "2a", 0, 0, 0], ["Ga", "6h", 0.8467, 0.6934, 0.25]], "relaxed_in": "r²SCAN", "starting_structure": "a calculated one from the Alexandria database"}, "values": {"plasma_frequency_eV": 3.8, "rms_fermi_velocity_1e5_m_per_s": 5.19, "resistivity_times_mean_free_path_1e-16_ohm_m2": 18.3, "lowest_plasma_frequency_eV": 3.1, "highest_plasma_frequency_eV": 4.1, "resistivity_times_mean_free_path_along_best_axis_1e-16_ohm_m2": 15.8, "resistivity_times_mean_free_path_along_worst_axis_1e-16_ohm_m2": 26.7}, "ground_state": {"method": "r²SCAN", "program": "dft", "energy_above_hull_meV_per_atom": 79, "magnetic_order": "none"}, "notes_on_the_results": {"notes": ["The plasma frequency is 4.10 eV in the ab plane and 3.10 along c, with a root mean square of 3.80. On their own k-mesh, these sums have 0.44 states per eV and atom at the Fermi level.", "The resistivity times λ is 15.8 × 10⁻¹⁶ Ω m² in the ab plane and 26.7 along c, with a harmonic mean of 18.3."]}, "run_times": {"this_property": ["r²SCAN single point with band energies (12 atoms, 245 k-points, bands at 40 k-points): 20 s on 4 vCPUs (AMD EPYC).", "r²SCAN single point with band energies, 2 runs (12 atoms, 245 k-points): 12 s (bands at 95 k-points) and 32 s (bands at 320 k-points) on 16 vCPUs (AMD EPYC).", "BoltzTraP2, band interpolation and Boltzmann transport, 2 runs (12 atoms, 8 bands): 6 s (40 irreducible k-points) and 6 s (95 irreducible k-points) on 4 vCPUs (AMD EPYC).", "Together these used 14 vCPU-minutes."]}}